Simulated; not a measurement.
{"formula": "Li2SrNiH6", "space_group": "C2/m", "property": "band gap's change with temperature", "method": {"name": "the non-adiabatic theory of Allen, Heine and Cardona, with r²SCAN's electrons and harmonic phonons from displaced atoms in a supercell", "program": "VASP 6.6.1, with our DFT code for the Born charges, the electronic permittivity and the expansion's effect on the gap; UPET 0.3.1 for the learned potentials; phonopy 4.13.0 to test the phonons; and our own scripts for the force constants, the longest polar waves, Fröhlich's estimate and the expansion", "known_error": "In our tests on tetrahedral group IV, III–V and II–VI semiconductors, 12 slopes near 300 K were typically 12% off measurement, mostly too gentle, and 15 zero-point shifts 40% off (most against the values in Miglio et al., arXiv:2011.12765), mostly too large in size, but other crystals may err far more: in LiH the method missed nearly all of the gap's measured fall from 0 to 300 K."}, "notes": ["Each shift, and each change of the cell, is from the static crystal, whose atoms are at rest. A band edge's shift is positive upward in energy. The edges' wave vectors are the ground state's, and a real or warm crystal may order its valleys otherwise. Excitons, spin–orbit coupling and the phonons' anharmonicity are left out.", "The thermal expansion is by the quasi-harmonic approximation to first order, in the learned potential PET-OMAD, on a structure that the potential relaxed and DFT didn't. Its strains are put on the cell that is given, and DFT gives their effect on the gap.", "Such potentials' expansions are typically 10 to 20% off measurement, and sometimes far more, and they often err on which axis expands more.", "The phonons were calculated in one supercell, of 160 atoms and with one wave vector for its electrons, and interpolated to a mesh of 24×24×12, with a correction for longer polar waves.", "A broadening of the levels by 20 meV leaves the polar phonons' part of the slope unsure by about 20%, and usually too steep.", "Fröhlich's binding, αħω, is what the field of the polar phonons alone would give a carrier at its band edge, and is only for comparison. Its mass is the square of the mean of √m over directions and over the edge's bands, a polar phonon's energy from the edge.", "A band edge's k is in the reciprocal vectors of the cell that is given."], "caution": "Some of these results are doubtful; see the notes after them.", "structure": {"cell": {"a": 7.127, "b": 4.42, "c": 7.095, "beta": 112.4}, "sites": [["Li", "4i", 0.1991, 0, 0.6225], ["Sr", "2a", 0, 0, 0], ["Ni", "2d", 0, 0.5, 0.5], ["H", "4i", 0.2935, 0, 0.8979], ["H", "8j", 0.056, 0.2615, 0.379]], "relaxed_in": "r²SCAN", "starting_structure": "a calculated one from the Alexandria database"}, "values": {"slope_at_300_K_meV_per_K": null, "zero_point_shift_meV": null, "shift_at_300_K_meV": null, "change_from_0_to_300_K_meV": null, "band_gap_at_300_K_in_r²SCAN_eV": null, "by_vibrations_at_a_fixed_lattice": {"slope_at_300_K_meV_per_K": -0.28, "zero_point_shift_meV": -366, "shift_at_300_K_meV": -409}, "valence_edge_at_a_fixed_lattice": {"at": "Γ", "slope_at_300_K_meV_per_K": 0.13, "zero_point_shift_meV": 217, "shift_at_300_K_meV": 234}, "conduction_edge_at_a_fixed_lattice": {"at": "a point near k = (0, 0.49, 0.48)", "slope_at_300_K_meV_per_K": -0.15, "zero_point_shift_meV": -150, "shift_at_300_K_meV": -175}, "frohlich_coupling": {"hole": 2.3, "electron": 2.5}, "frohlich_binding_meV": {"hole": 109, "electron": 118}, "frohlich_mass_m_e": {"hole": 0.69, "electron": 0.8}, "mean_electronic_permittivity": 4.7, "mean_static_permittivity": 13.6, "mean_polar_phonon_meV": 48, "mean_phonon_meV": 87, "rms_displacement_along_one_axis_pm": {"H": {"0 K": 14.7, "300 K": 18.3}, "Li": {"0 K": 8.9, "300 K": 13.6}, "Ni": {"0 K": 5.2, "300 K": 12.1}, "Sr": {"0 K": 5.0, "300 K": 13.0}}}, "ground_state": {"method": "r²SCAN", "program": "our DFT code", "energy_above_hull_meV_per_atom": 82, "band_gap_eV": 0.92, "magnetic_order": "none"}, "notes_on_the_results": {"notes": ["The expansion changes the volume by +4.26% at 0 K and +6.57% at 300 K, by which temperature it has changed a by +1.45%, b by +0.33% and c by +4.07%.", "That would move the gap by +189 meV at 0 K and +328 meV at 300 K, with a slope of +0.693 meV/K.", "A check by a second learned potential gave no usable result.", "With that expansion the gap's shifts at 0 and 300 K would be −177 and −81 meV, with a slope of +0.412 meV/K. Those totals are too unsure to be among the values, and the shifts at a fixed lattice aren't those of a real crystal.", "Halving that mesh moves the shifts at 0 and 300 K by 17 and 4 meV, and the slope by 0.04 meV/K.", "H moves so far that anharmonicity, which is left out, probably matters at 300 K.", "In VASP's runs for the vibrations, the gap between the wave vectors of the ground state's edges is 0.85 eV before any shift.", "The remaining notes are on the crystal's structure and ground state.", "At its size, the gap in r²SCAN is typically 20 to 40% too narrow, by our tests, and can be under half the real one."]}, "run_times": {"this_property": ["Our DFT code, r²SCAN single point, 5 runs (10 atoms): from 8 s (144 k-points) to 17 s (405 k-points) on 4 vCPUs (Intel Xeon), summing to 71 s.", "Our DFT code, r²SCAN DFPT permittivity and Born charges with their ground state (10 atoms, 144 k-points, further k-points of its own for the field's response): 29 s on 16 vCPUs (Intel Xeon).", "The learned potential PET-OMAD, relaxation, and quasi-harmonic phonons in supercells (10-atom unit cell): 1.7 min on 4 vCPUs (AMD EPYC).", "Our DFT code, r²SCAN single point with band energies, 5 runs (10 atoms): from 10 s (96 k-points, bands at 80 k-points) to 13 s (240 k-points, bands at 80 k-points) on 4 vCPUs (Intel Xeon), summing to 56 s.", "The learned potential PET-MAD, relaxation, and quasi-harmonic phonons in supercells (10-atom unit cell): 2.7 min on 4 vCPUs (AMD EPYC)."]}}